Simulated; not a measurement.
{"material": "amorphous Sb₅₀Se₅₀", "nominal_atomic_percent": {"Sb": 50.0, "Se": 50.0}, "how_its_cells_were_made": "A learned potential (a NEP) cooled 6 melts of about 100 atoms (starting temperature 1200 K) at 0.7 K/ps, under 0.3 GPa, and another, PET-MAD, annealed them. VASP, in r²SCAN+rVV10 without spin, then relaxed each glass's atoms and volume at 0 K. The melts were cooled under a load, which was chosen to bring six trial glasses near their measured densities. So fast a quench leaves more disorder than a real glass has, and the composition may really crystallise or unmix.", "remarks": ["Some of these results are doubtful; see the notes after them."], "cell": "Number 4 of 5. One cell's values scatter about the glass's.", "atoms_in_the_cell": {"Sb": 50, "Se": 50}, "structure": {"method": "A learned potential's quench, last relaxed in r²SCAN+rVV10 by our DFT code.", "cubic_cell_side_angstrom": 14.57, "positions_angstrom": {"Sb": [[6.78, 13.11, 7.29], [3.98, 7.64, 12.95], [8.4, 2.0, 12.55], [4.93, 5.22, 5.93], [5.21, 9.03, 0.57], [1.68, 3.44, 2.24], [8.19, 1.38, 4.28], [8.62, 11.64, 3.76], [10.54, 13.99, 6.16], [6.76, 5.81, 2.66], [14.45, 8.5, 7.68], [10.77, 3.49, 7.2], [14.24, 5.42, 12.28], [2.87, 12.74, 6.45], [9.88, 7.45, 7.53], [12.28, 7.42, 9.21], [8.33, 1.05, 7.14], [12.68, 11.09, 3.58], [3.19, 7.51, 2.03], [5.49, 5.49, 9.5], [2.29, 10.71, 10.31], [9.35, 8.54, 11.72], [1.36, 13.58, 12.49], [0.61, 9.85, 4.37], [4.55, 1.21, 12.79], [13.21, 1.56, 10.84], [9.57, 5.53, 14.19], [12.25, 13.5, 0.3], [13.8, 7.31, 0.92], [12.83, 4.6, 9.01], [10.5, 4.65, 10.72], [3.73, 11.43, 0.04], [13.51, 7.56, 5.07], [5.14, 10.75, 10.48], [13.96, 1.24, 14.48], [5.04, 10.29, 4.17], [0.35, 3.95, 5.75], [5.47, 5.26, 13.84], [1.39, 10.7, 13.03], [8.76, 11.23, 12.61], [14.17, 13.05, 7.86], [10.6, 3.02, 3.7], [10.39, 11.31, 9.18], [5.34, 2.15, 4.29], [0.83, 14.47, 3.32], [2.6, 4.93, 9.4], [8.71, 0.04, 1.25], [2.36, 1.9, 9.38], [4.83, 0.09, 2.17], [10.33, 7.89, 2.53]], "Se": [[11.33, 9.01, 5.03], [1.96, 5.68, 7.02], [13.81, 13.43, 5.33], [11.83, 9.71, 1.4], [1.35, 6.77, 10.74], [11.03, 14.3, 2.46], [5.42, 12.08, 12.71], [0.39, 1.59, 7.87], [13.49, 13.54, 11.56], [13.05, 10.66, 7.31], [8.65, 9.16, 9.16], [8.85, 5.38, 8.8], [0.83, 5.52, 3.66], [5.41, 3.45, 7.87], [6.54, 12.95, 4.69], [5.44, 7.19, 7.59], [2.55, 0.74, 1.15], [9.88, 2.17, 10.37], [7.47, 9.33, 4.21], [1.03, 2.23, 11.65], [11.79, 5.81, 1.82], [7.54, 5.34, 12.33], [8.45, 4.12, 1.53], [6.09, 1.6, 0.23], [12.13, 1.85, 5.59], [5.72, 8.31, 11.14], [12.97, 7.57, 13.02], [9.27, 11.62, 6.82], [4.32, 10.59, 6.69], [7.43, 5.35, 5.07], [7.7, 12.19, 1.37], [3.85, 3.76, 12.47], [2.07, 2.27, 4.68], [9.63, 14.34, 13.35], [4.04, 7.85, 4.44], [13.75, 2.45, 2.17], [4.82, 4.06, 2.54], [1.0, 5.48, 14.52], [4.5, 0.08, 6.99], [2.91, 12.87, 3.83], [8.78, 7.89, 0.19], [12.28, 2.64, 13.1], [14.32, 12.46, 1.63], [11.18, 10.37, 12.14], [10.92, 5.17, 5.25], [11.74, 13.97, 8.51], [1.52, 9.52, 1.92], [6.49, 1.12, 11.05], [2.64, 13.36, 10.2], [8.52, 12.64, 10.41]]}}, "density": {"method": "The volume that VASP's r²SCAN+rVV10 gave after the learned potential's quench.", "known_error": "It was about 4% under the measured density in 32 chalcogenide glasses and films.", "g_per_cm3": 5.39}, "thermal_conductivity": {"method": "Calculated by the harmonic theory of Allen and Feldman, in r²SCAN+rVV10 without spin, by our plane-wave PAW DFT code. That relaxed the cell's atoms again at its volume, to 0.003 eV/Å, and found its force constants by perturbation theory, at 300 eV and Γ. They were interpolated to 4×4×4 wavevectors, with the long-ranged forces of the Born charges. A mode's diffusivity sums its couplings to the others by the heat flux, and we gave that sum's delta function a Gaussian's standard deviation of 0.32 meV, which is four spacings of the lower half of the modes. The modes have Bose–Einstein statistics, and the structure is frozen at every temperature. Anharmonicity, the long free paths of sound waves, any electrons' heat and a film's interfaces are left out.", "known_error": "It usually reads low, and it failed its check on changes. For about 35 chalcogenide glasses and films at room temperature, it gave a median of about 0.75 of the measured value, and 0.6 to 1.15 for eight in ten. Most bulk selenides read about 0.7, as did Ge₂Sb₂Te₅, the best-measured film, while one laboratory's films and two Te-rich glasses mostly read high. It followed the changes among bulk Ge–Ga–Se glasses, but among like tellurides it did worse than assuming none. Other temperatures are unchecked, and many such glasses soften or crystallise below 600 K.", "at_300_k_w_per_m_k": 0.159, "along_x_y_and_z_at_300_k_w_per_m_k": [0.151, 0.157, 0.168], "by_temperature_w_per_m_k": {"100 K": 0.143, "150 K": 0.152, "200 K": 0.156, "250 K": 0.158, "300 K": 0.159, "400 K": 0.16, "500 K": 0.16, "600 K": 0.161}}, "dielectric_response": {"method": "Perturbation theory in r²SCAN+rVV10 by our DFT code, on one shifted k-point, with the ions' part from the harmonic modes at Γ. One soft mode can dominate that part in a cell.", "known_error": "These weren't checked against measurements, and defect levels in a quenched cell's gap can inflate them. In 99 chalcogenide cells the electronic constant was a median 6% above that of a method in VASP, and the static one 9%. In this cell, the program warned that the k-points may be too few for this response.", "electronic_dielectric_constant": 12.7, "static_dielectric_constant": 26.2, "mean_born_charges_e": {"Sb": 2.3, "Se": -2.3}}, "notes_on_the_results": {"remarks": ["1 of the 6 melts ended with crystallites or stacked layers, and is left out."]}, "run_times": ["r²SCAN+rVV10 relaxation, perturbation theory with a field and Allen–Feldman sums in our DFT code (100 atoms): 926 s on 16 vCPUs (AMD EPYC)."]}